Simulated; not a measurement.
{"formula": "NH6PO4", "space_group": "I-42d", "property": "band gap", "method": {"name": "HSE06, without phonons or spin–orbit coupling, but for the values that name the coupling", "program": "dft"}, "notes": ["HSE06's band edges were sought on its k-mesh, at points where the ground state's bands lie at or near their edges, and where its own levels pointed to a narrower gap. So a place that symmetry doesn't fix is usually taken from those bands, and is only rough.", "Coordinates of k are in the reciprocal axes of the conventional cell."], "values": {"band_gap_eV": 7.42, "gap_type": "indirect", "valence_top_at": "near k = (0.33, 0.33, 0)", "conduction_bottom_at": "Γ", "least_direct_gap_eV": 7.52, "least_direct_gap_at": "Γ", "band_gap_with_spin_orbit_eV": 7.42}, "measured": ["Measured: optical gap 6.8 eV (approximate one-photon absorption edge)."], "structure": {"cell": {"a": 7.371, "c": 7.633}, "sites": [["N", "4a", 0, 0, 0], ["H", "8d", 0.3551, 0.25, 0.125], ["H", "16e", -0.1136, 0.5185, 0.1736], ["P", "4b", 0, 0, 0.5], ["O", "16e", 0.0881, 0.6493, 0.8632]], "relaxed_in": "r²SCAN", "starting_structure": "a calculated one from the Materials Project"}, "ground_state": {"method": "r²SCAN", "program": "dft", "energy_above_hull_meV_per_atom": 6, "band_gap_eV": 6.22, "magnetic_order": "none"}, "notes_on_the_results": {"notes": ["Spin–orbit coupling doesn't change the gap in r²SCAN on this structure, and so is taken not to change HSE06's.", "The remaining notes are on the crystal's structure and ground state.", "The crystal lies 6 meV per atom above another structure of this formula, one from the Materials Project in space group Fdd2, made of separate H₂PO₄ and NH₄ groups."], "on_the_method": {"known_error": "In our tests on 19 crystals other than halides to which it gave over 6 eV, HSE06 missed the measured gap, mostly an edge of absorption, by 0.65 eV on average, and was usually too narrow."}}, "run_times": {"this_property": ["HSE06 single point with band energies (24 atoms, 3×3×3 k-mesh, bands at 5 k-points): 14 s on 16 vCPUs (AMD EPYC).", "r²SCAN+SOC single point with band energies (24 atoms, 45 k-points, with a search for the band edges over many further k-points): 26 s on 16 vCPUs (AMD EPYC).", "Together these used 11 vCPU-minutes.", "Of these, the runs added for a study of the band edges with spin–orbit coupling (methods run: r²SCAN+SOC) used 6.9 vCPU-minutes.", "A calculation may also rest on runs that weren't added for it."]}}